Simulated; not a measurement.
{"formula": "Sc3TiPt12", "space_group": "P4/mmm", "property": "plasma frequency and Fermi velocity", "method": {"name": "r²SCAN", "program": "The DFT code and BoltzTraP2 26.3.1", "known_error": "In our tests on 28 metals, its plasma frequencies missed the measured ones by 13% in the median and were mostly too high, most of all in the magnets Fe and FeSn, at 1.7 and 2.6 times the measured."}, "notes": ["BoltzTraP2 interpolated the bands from 10008 irreducible k-points. The sums over the Fermi surface are at 300 K, without spin–orbit coupling. The plasma frequency is Drude's, unscreened. All electrons are taken to have one mean free path λ, which isn't calculated. Correlations that make electrons heavier are left out."], "values": {"plasma_frequency_eV": 3.97, "rms_fermi_velocity_1e5_m_per_s": 3.93, "resistivity_times_mean_free_path_1e-16_ohm_m2": 14.1, "lowest_plasma_frequency_eV": 3.68, "highest_plasma_frequency_eV": 4.1, "resistivity_times_mean_free_path_along_best_axis_1e-16_ohm_m2": 13.1, "resistivity_times_mean_free_path_along_worst_axis_1e-16_ohm_m2": 16.6}, "structure": {"cell": {"a": 3.963, "c": 15.852}, "sites": [["Sc", "1a", 0, 0, 0], ["Sc", "2g", 0, 0, 0.2502], ["Ti", "1b", 0, 0, 0.5], ["Pt", "1c", 0.5, 0.5, 0], ["Pt", "1d", 0.5, 0.5, 0.5], ["Pt", "2h", 0.5, 0.5, 0.2529], ["Pt", "4i", 0, 0.5, 0.1261], ["Pt", "4i", 0, 0.5, 0.3798]], "relaxed_in": "r²SCAN", "starting_structure": "a calculated one from the Alexandria database"}, "ground_state": {"method": "r²SCAN", "program": "dft", "energy_above_hull_meV_per_atom": 0, "magnetic_order": "none"}, "notes_on_the_results": {"notes": ["The plasma frequency is 4.10 eV in the ab plane and 3.68 along c, with a root mean square of 3.97. On their own k-mesh, these sums have 0.61 states per eV and atom at the Fermi level.", "The resistivity times λ is 13.1 × 10⁻¹⁶ Ω m² in the ab plane and 16.6 along c, with a harmonic mean of 14.1."]}, "run_times": {"this_property": ["r²SCAN single point with band energies, 35 runs (16 atoms, 196 k-points): from 10 s (bands at 44 k-points) to 61 s (bands at 320 k-points) on 16 vCPUs, summing to 20 min.", "BoltzTraP2, band interpolation and Boltzmann transport, 5 runs (16 atoms, 14 bands): from 7 s (44 irreducible k-points) to 30 s (1,356 irreducible k-points) on 4 vCPUs, summing to 69 s.", "BoltzTraP2, band interpolation and Boltzmann transport, 2 runs (16 atoms, 14 bands): 78 s (3,750 irreducible k-points) and 8.3 min (10,008 irreducible k-points) on 32 vCPUs (Intel Xeon).", "Together these used 11 vCPU-hours."]}}